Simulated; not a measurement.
{"formula": "RuP3", "space_group": "P-1", "property": "band gap", "method": {"name": "HSE06, without phonons or spin–orbit coupling, but for the values that name the coupling", "program": "dft", "known_error": "In our tests on 13 compounds of Ru, Rh or Os without moments, to which it gave under 2.3 eV, HSE06's gap was always wider than the measured one, by 0.35 eV on average."}, "notes": ["HSE06's band edges were sought on its k-mesh, at points where the ground state's bands lie at or near their edges, and where its own levels pointed to a narrower gap. So a place that symmetry doesn't fix is usually taken from those bands, and is only rough.", "Coordinates of k are in the reciprocal axes of the conventional cell."], "structure": {"cell": {"a": 5.895, "b": 5.953, "c": 8.117, "alpha": 68.66, "beta": 70.26, "gamma": 72.78}, "sites": [["Ru", "2i", 0.2232, 0.3664, 0.0437], ["Ru", "2i", 0.2725, 0.0698, 0.6278], ["P", "2i", 0.1604, 0.7815, 0.3424], ["P", "2i", 0.1774, 0.6619, 0.7658], ["P", "2i", 0.1825, 0.0519, 0.9409], ["P", "2i", 0.3068, 0.4714, 0.5521], ["P", "2i", 0.3298, 0.0814, 0.3195], ["P", "2i", 0.3476, 0.6832, 0.0855]], "relaxed_in": "r²SCAN", "starting_structure": "a calculated one from the Materials Project"}, "values": {"band_gap_eV": 1.93, "gap_type": "indirect", "valence_top_at": "Γ", "conduction_bottom_at": "near k = (0.17, 0.32, 0.49)", "least_direct_gap_eV": 2.09, "least_direct_gap_at": "Γ", "band_gap_with_spin_orbit_eV": 1.92}, "ground_state": {"method": "r²SCAN", "program": "dft", "energy_above_hull_meV_per_atom": 0, "band_gap_eV": 1.18, "magnetic_order": "none"}, "notes_on_the_results": {"notes": ["The gap with spin–orbit coupling is HSE06's, less the 0.01 eV that the coupling takes from the gap in r²SCAN on this structure."]}, "run_times": {"this_property": ["HSE06 single point with band energies (16 atoms, 75 k-points, bands at 5 k-points): 5.1 min on 16 vCPUs (AMD EPYC).", "r²SCAN+SOC single point with band energies (16 atoms, 48 k-points, with a search for the band edges): 3.7 min on 16 vCPUs (AMD EPYC).", "Together these used 2.4 vCPU-hours.", "Of these, the runs added for a study of the band edges with spin–orbit coupling used 59 vCPU-minutes."]}}